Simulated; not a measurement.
{"formula": "YAuAl4Si2", "space_group": "R-3m", "property": "Mössbauer parameters", "of": {"nucleus": "197Au"}, "method": {"name": "r²SCAN", "program": "dft", "known_error": "Those of linear gold(I) were 11 to 38% too small, and those of square-planar gold(III) up to 1.9 mm/s off, most of all where the measured one is near zero."}, "notes": ["Spin–orbit coupling is left out, which can move the gradients at and beside Au. In our tests it moved some heavy elements' by next to nothing, and Bi's in Bi₂Se₃ by over half.", "The line was fitted to shifts from −1.47 to +2.45 mm/s, so one outside that range may be further off."], "structure": {"cell": {"a": 4.179, "c": 30.724}, "sites": [["Y", "3a", 0, 0, 0], ["Au", "3b", 0, 0, 0.5], ["Al", "6c", 0, 0, 0.1937], ["Al", "6c", 0, 0, 0.4154], ["Si", "6c", 0, 0, 0.2771]], "relaxed_in": "r²SCAN", "starting_structure": "a guess, made by putting other elements into another crystal's structure, and relaxing or resizing it with learned potentials"}, "values": {"sites": {"Au": {"isomer_shift_mm_per_s": null, "quadrupole_splitting_mm_per_s": 0.81, "Vzz_1e21_V_per_m2": 7.64, "asymmetry": 0, "Vzz_axis": "along c (towards a neighbouring Al)"}}}, "ground_state": {"method": "r²SCAN", "program": "dft", "energy_above_hull_meV_per_atom": 0, "magnetic_order": "none"}, "notes_on_the_results": {"notes": ["The parameters are for atoms at rest. Velocities are for the γ ray of 77.3 keV. The splitting has the sign of eQVzz, for the ground level's tabulated quadrupole moment Q of +547 mb (Stone, IAEA, INDC(NDS)-0833, 2021).", "At Au the isomer shift comes out as +5.75 mm/s.", "By Löwdin's projections in the DFT code, Au's d orbitals hold 9.47 electrons, and dxy + dx²−y² − (dxz + dyz)/2 − dz² is +0.02, with z along the axis of Vzz. These counts move charge from anions to cations, so they compare only between sites with like neighbours, and to about 0.03 electron. A positive imbalance makes Vzz more positive, but uneven p orbitals, which aren't counted, often outweigh it.", "The isomer shift is against a source in Pt, from the density at the nucleus by a straight line that is fitted to the measured shifts of 12 sites. It misses those by nearly a fifth of their range, so the shift isn't given as a value."]}, "run_times": {"this_property": ["r²SCAN single point with electric field gradients (8 atoms, 3,267 k-points): 72 s on 4 vCPUs (Intel Xeon).", "r²SCAN single point with electric field gradients on a coarser k-mesh as a check (8 atoms, 1,350 k-points): 26 s on 4 vCPUs (Intel Xeon).", "r²SCAN single point (8 atoms, 722 k-points): 11 s on 4 vCPUs (AMD EPYC).", "Together these used 7.3 vCPU-minutes."]}}